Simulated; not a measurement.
{"title": "HF breaking the C–Si dimer bond of (*Si)₂(*SiH)CF, on Si(100)-(2×1), with one H on each dimer atom", "sort": "cleavage of a dimer bond", "process": "chemical etching, by neutral molecules or atoms in a vacuum, with no ions, light or solvent", "equation": "(*Si)₂(*SiH)CF + HF(g) → (*Si)₂CHF + *SiHF", "notation": "A star marks an atom that is bound to the rest of the solid, a dot a dangling bond, and (g) one molecule or atom in the gas.", "surface": "Si(100)-(2×1), with one H on each dimer atom. C took the place of the reacting Si atom. On the reacting C atom, F took the place of H.", "molecules": ["HF, hydrogen fluoride"], "series": [{"series": "A molecule breaks one of a surface atom's bonds (the etchant: HF; the proton's relay: none; the surface: Si(100)-(2×1), with one H on each dimer atom; the site: 1; the atom's end groups: F; the atom's bonds to the solid: 3; the reacting element: C; the kind of bond: one to the solid)", "what_changes": "the bond", "here": "to *SiH (a dimer bond), with H going to the reacting atom"}], "method": {"slab": "The slab was cut from the bulk crystal, with 7 atomic layers and an H-capped back. The lowest 2 layers and their H are held. For this record DFT relaxed all but the 32 held atoms of the slab's 80 (Si₅₅CH₂₃F), in a periodic cell of 10.87 by 10.87 Å at 90° (1.18 nm²) that is 25 Å high. The cell's sides and the held atoms' places were set beforehand, with our DFT code, another plane-wave PAW code.", "dft": "Plane-wave PAW DFT in VASP 6.6.1, with a cutoff of 500 eV, a 2×2 mesh of k-points shifted from Γ by 0.5 and 0.5 of a step, Gaussian smearing of 0.01 eV and a dipole correction. Each gas is one molecule in a box, at the same cutoff. The PAW datasets are VASP's C_GW_new, F_GW_new, H_GW and Si, whose projectors are applied in real space on slabs. Structures were converged on r²SCAN+rVV10's own forces, to 0.03 eV/Å unless a doubt says otherwise, by our optimiser, in which a learned potential only chooses the next point. Each energy is then a single point from a fresh start, with its total moment held at a whole number. Where a closed shell on a slab had orbitals that polarise easily, or a narrow gap, a start with opposed moments was tried too, and a triplet if that won, if the gap was narrow or, in r²SCAN+rVV10, if one atom had filled and empty levels close together. A molecule with a small gap was tried at other total moments. Other methods began from r²SCAN+rVV10's moments, and on a slab kept an open shell's total. The lowest state is given, and that search can miss a lower one. The values in HSE06-D3(BJ), rev-vdW-DF2 and RPBE are such single points on r²SCAN+rVV10's structures, and not those methods' own minima or saddles. RPBE has no dispersion term, so can put a state that dispersion binds, as it does a large adsorbed molecule, far too high. Short launches in RPBE start each run, seed its spins, and print the charges of r²SCAN+rVV10's orbitals, which they then hold still. Their energies and forces, of which VASP can warn, aren't used. HSE06's exact exchange is on VASP's coarser grid (PRECFOCK = Fast), which by an estimate puts about 1% of such cases off by 0.02 to 0.05 eV, or over 10% of a small value.", "search": "Paths were searched with the potential PET-MAD (PET-MAD-S 1.6, learned from r²SCAN without spin), with D3(BJ) added. From 1 choice of reacting atoms it relaxed 96 poses with the bonds half made, tried to climb from 2 of them to saddles, and drove the bonds from 10 other starts, and found 3 paths, repeats included. One of the lowest paths was then tried in DFT. Each saddle has a negative curvature in DFT, and was followed down on both sides. A lower path, or another reaction altogether, may exist. Any barrier between the gas and the path's start wasn't searched for in DFT. Beside those counts, a second search from 22 new starts, with another learned potential, offered DFT no further path. The lowest product was also sought by a second search, from new starts. DFT also relaxed an adsorbed form that an earlier search had met on this surface, for this step or another. That gave the adsorbed complex.", "clusters": "A value “on a cluster” is the slab's in HSE06-D3(BJ), plus the named method's less HSE06-D3(BJ)'s on CH14F2Si8, which is cut from each structure around the reacting atoms, with H on its 12 cut bonds. A gas is its own cluster. Those runs are PySCF's, all-electron and scalar-relativistic (X2C), with density fitting and no counterpoise correction. The functionals are in x2c-TZVPPall with added diffuse functions, and the VV10 and rVV10 terms are evaluated on densities that were converged without them. Whatever the cluster leaves out, such as most of a molecule's binding by dispersion, stays the hybrid's. As a test of the cut, the change from r²SCAN+rVV10 to HSE06-D3(BJ) in the barrier differs by 0.04 eV between cluster and slab, or 2% of that value. In six steps of deposition, ωB97M-V's values on a cluster lay a mean 0.07 eV (6%) from its values on the whole slab in our DFT code, mostly binding more, and 0.19 eV (25%) for one adsorption.", "zero_point_terms": "They are harmonic, from the vibrations of 10 atoms at and around the reacting bonds, with all the others held. DFT's are from central differences of 0.03 Å, which soften the turning of an X–H, so that a free H₂'s or HF's reads up to about 200i cm⁻¹. "}, "known_errors": ["Where 17 saddles from the same search were set against experiments, mostly for small molecules on silicon and metals, r²SCAN+rVV10's energy from the gas was off by 0.38 eV on average (70% of their mean size), and too low in 16. Against seven measured activation energies of eliminations from silanes, halodisilanes and germanes in the gas, r²SCAN+rVV10 with zero-point terms was off by 0.18 eV on average (8%), and missed our mark on the changes between like reactions (0.28 eV off, or about 100% of their mean size). On those molecules ωB97M-V (7%) and CCSD(T) (5%) met our marks. The highest step of one atom's removal didn't predict the measured activation energies of eight whole etches of Si and SiO₂, and missed our mark. Three of those, all by halogens or their atoms, had a stage for which no path to a stable product was found, and the other five were off by 0.8 eV on average (about 80%). These checks, and any counts of repeated searches, are from calculations in our DFT code, another code. The quickest 26 of 28 steps that were searched afresh in both codes had the same sort of outcome, though in one a search found only a part of the path. Their r²SCAN+rVV10 barriers and other energies differed by a mean 0.018 eV (under 2%), and by at most 0.05 eV but for two reaction energies (0.13 and 0.28 eV), whose searches probably found different products. The other 2 weren't compared.", "In a random 44 steps with a whole barrier, a harder search from another seed moved that by a mean 0.04 eV (3%), and lowered no highest saddle by over 0.05 eV, but in two it found only a barrier 0.3 or 0.5 eV (5 or 48%) higher. Of eight with a partial or stray path, it lowered one by 1.05 eV (75% of those barriers' mean). Of 11 with no barrier, it gave a saddle in one. ", "Energies are electronic ones, extrapolated to no smearing, with no zero-point, thermal or entropy terms and no spin–orbit coupling. They hold for this slab and coverage, and the slab's size wasn't varied for this case."], "doubts": ["This is the flat monohydride, whereas a wafer that was last cleaned in HF is rougher and richer in H."], "reacting_bonds": {"mechanism_searched": "The reacting C atom gains H, and the Si atom from which it parts gains F.", "site_and_mechanism": "directly", "bonds_to_form": ["C49–H82", "Si52–F81"], "bonds_to_break": ["H82–F81", "C49–Si52"]}, "outcome": "One saddle was found on the path.", "values": [{"quantity": "barrier", "definition": "The energy of the saddle less that of the adsorbed complex. The path itself starts 0.09 eV above the latter, and no barrier between those two was calculated.", "eV": {"r²SCAN+rVV10": 1.73, "HSE06-D3(BJ)": 1.82, "rev-vdW-DF2": 1.62, "RPBE": 1.64, "ωB97M-V on a cluster": 1.97}, "agreement": "The slab's 3 methods with dispersion span 0.20 eV, or 12% of r²SCAN+rVV10's value.", "zero_point_term_to_add_eV": {"r²SCAN+rVV10": -0.07}}, {"quantity": "saddle's energy from the gas", "definition": "The energy of the saddle less that of the reactants apart. It's negative where the saddle lies below the gas's level.", "eV": {"r²SCAN+rVV10": 1.32, "HSE06-D3(BJ)": 1.5, "rev-vdW-DF2": 1.26, "RPBE": 1.59, "ωB97M-V on a cluster": 1.62}, "agreement": "The slab's 3 methods with dispersion agree on the sign, and span 0.24 eV, or 18% of r²SCAN+rVV10's value. RPBE, without dispersion, has the same sign as r²SCAN+rVV10.", "zero_point_term_to_add_eV": {"r²SCAN+rVV10": 0.0}}, {"quantity": "reverse barrier", "definition": "The energy of the saddle less that of the path's end.", "eV": {"r²SCAN+rVV10": 3.54, "HSE06-D3(BJ)": 3.6, "rev-vdW-DF2": 3.27, "RPBE": 3.28, "ωB97M-V on a cluster": 3.81}, "agreement": "The slab's 3 methods with dispersion span 0.33 eV, or 9% of r²SCAN+rVV10's value.", "zero_point_term_to_add_eV": {"r²SCAN+rVV10": -0.14}}, {"quantity": "adsorption energy", "definition": "The energy of the adsorbed complex less that of the reactants apart. It's negative where the gas binds, before it reacts. Only places near the reacting sites were searched.", "eV": {"r²SCAN+rVV10": -0.41, "HSE06-D3(BJ)": -0.33, "rev-vdW-DF2": -0.36, "RPBE": -0.05, "ωB97M-V on a cluster": -0.35}, "agreement": "The slab's 3 methods with dispersion agree on the sign, and span 0.08 eV, or 20% of r²SCAN+rVV10's value. RPBE, without dispersion, has the same sign as r²SCAN+rVV10.", "zero_point_term_to_add_eV": {"r²SCAN+rVV10": 0.07}}, {"quantity": "reaction energy", "definition": "The energy of the path's end less that of the reactants apart. It's negative where the step releases energy. The product is the minimum in which this path ends, and may not be the lowest.", "eV": {"r²SCAN+rVV10": -2.22, "HSE06-D3(BJ)": -2.11, "rev-vdW-DF2": -2.01, "RPBE": -1.69, "ωB97M-V on a cluster": -2.19}, "agreement": "The slab's 3 methods with dispersion agree on the sign, and span 0.21 eV, or 9% of r²SCAN+rVV10's value. RPBE, without dispersion, has the same sign as r²SCAN+rVV10.", "zero_point_term_to_add_eV": {"r²SCAN+rVV10": 0.13}}], "rate_constants": {"about": "log₁₀ of rates in s⁻¹ over one saddle at one site, by harmonic transition-state theory. Each takes its method's energies, and r²SCAN+rVV10's quantum vibrations of the atoms that the zero-point terms cover, with those under 50 cm⁻¹ raised to that. The spread is that of the methods with dispersion. It isn't the whole error, since tunnelling, other paths, anharmonic motion and the other atoms' entropy are left out. None is given where a barrier is too low for the theory, or from a molecule that the method binds by under 3kT. They haven't been checked against measurements, and aren't rates of growth or etching.", "tables": [{"of": "From the gas over the saddle. It's for a free site and an ideal gas at 1 Torr, and holds while adsorbed molecules mostly desorb again. None is given where they would mostly fill the site.", "rates": [{"celsius": 25, "log10_per_second": {"r²SCAN+rVV10": -18.8, "HSE06-D3(BJ)": -21.7, "rev-vdW-DF2": -17.7, "RPBE": -23.3, "ωB97M-V on a cluster": -23.8}, "spread_in_decades": 6.1}, {"celsius": 250, "log10_per_second": {"r²SCAN+rVV10": -9.2, "HSE06-D3(BJ)": -10.9, "rev-vdW-DF2": -8.6, "RPBE": -11.8, "ωB97M-V on a cluster": -12.1}, "spread_in_decades": 3.5}, {"celsius": 600, "log10_per_second": {"r²SCAN+rVV10": -4.1, "HSE06-D3(BJ)": -5.1, "rev-vdW-DF2": -3.7, "RPBE": -5.6, "ωB97M-V on a cluster": -5.8}, "spread_in_decades": 2.1}]}, {"of": "From the adsorbed complex over the saddle. The molecule can desorb instead, so this doesn't rank gases by how readily they react.", "rates": [{"celsius": 25, "log10_per_second": {"r²SCAN+rVV10": -15.5, "HSE06-D3(BJ)": -17.0, "rev-vdW-DF2": -13.6, "RPBE": null, "ωB97M-V on a cluster": -19.5}, "spread_in_decades": 5.9}, {"celsius": 250, "log10_per_second": {"r²SCAN+rVV10": -3.3, "HSE06-D3(BJ)": -4.1, "rev-vdW-DF2": -2.2, "RPBE": null, "ωB97M-V on a cluster": -5.6}, "spread_in_decades": 3.4}, {"celsius": 600, "log10_per_second": {"r²SCAN+rVV10": 3.2, "HSE06-D3(BJ)": 2.7, "rev-vdW-DF2": 3.8, "RPBE": null, "ωB97M-V on a cluster": 1.8}, "spread_in_decades": 2.0}]}, {"of": "Backwards from the path's end over the saddle.", "rates": [{"celsius": 25, "log10_per_second": {"r²SCAN+rVV10": -44.8, "HSE06-D3(BJ)": -45.8, "rev-vdW-DF2": -40.2, "RPBE": -40.3, "ωB97M-V on a cluster": -49.4}, "spread_in_decades": 9.2}, {"celsius": 250, "log10_per_second": {"r²SCAN+rVV10": -19.8, "HSE06-D3(BJ)": -20.3, "rev-vdW-DF2": -17.1, "RPBE": -17.2, "ωB97M-V on a cluster": -22.4}, "spread_in_decades": 5.3}, {"celsius": 600, "log10_per_second": {"r²SCAN+rVV10": -6.4, "HSE06-D3(BJ)": -6.7, "rev-vdW-DF2": -4.8, "RPBE": -4.8, "ωB97M-V on a cluster": -7.9}, "spread_in_decades": 3.1}]}]}, "notes": ["A separate search over sites and conformers found no product of this equation alone that lies more than 0.05 eV below this path's."], "states": {"about": "All of these are r²SCAN+rVV10's, unless a key names another method. An atom's number is its place in the cell, and a bonded neighbour is any atom within about 1.3 times the sum of the covalent radii, which at a saddle can be a mere contact. Energies count from the surface before the step, with any arriving gas far away. An imaginary wavenumber is from DFT's curvature along a direction that the optimiser's model gave, so its size is roughly a lower limit. Stiff vibrations are the harmonic ones above 1300 cm⁻¹, of the atoms around the reacting bonds alone. A slab's gap and edges are those of the whole thin slab at its k-points, surface states and underside included, so they aren't the material's own. Those points omit Γ, so they can overstate even the slab's gap, and serve only to compare states. Where a molecule has no bound empty level, its LUMO is a state of its box. The dipole is the whole cell's, and is positive where its positive end is on top. Bader's charges are left out where their basins were doubtful, and on a slab with covalent bonds between like atoms, where their signs can mislead. Hirshfeld's are on another scale, and are usually several times smaller. ", "in_order": [{"state": "the surface before the step", "is": "a minimum", "lengths_Å": {"C49–Si52": 2.02}, "stiff_vibrations_per_cm": [2176], "bonded_neighbours_Å": {"C49": "F80 1.43, Si48 1.99, Si41 1.99, Si52 2.02", "Si52": "H75 1.49, C49 2.02, Si43 2.38, Si44 2.38"}, "hirshfeld_charges_e": {"C49": -0.11, "Si52": 0.15}, "gap_eV": {"r²SCAN+rVV10": 1.62, "HSE06-D3(BJ)": 2.06}, "band_edges_from_the_vacuum_eV": {"r²SCAN+rVV10": {"highest_filled": -5.44, "lowest_empty": -3.82}, "HSE06-D3(BJ)": {"highest_filled": -5.7, "lowest_empty": -3.64}}, "dipole_e_Å": -0.07}, {"state": "the arriving gas", "is": "a molecule of HF", "lengths_Å": {"H82–F81": 0.92}, "stiff_vibrations_per_cm": [4055], "bonded_neighbours_Å": {"F81": "H82 0.92", "H82": "F81 0.92"}, "hirshfeld_charges_e": {"F81": -0.22, "H82": 0.22}, "homo_lumo_gap_eV": {"r²SCAN+rVV10": 9.72, "HSE06-D3(BJ)": 10.73}}, {"state": "the adsorbed complex", "is": "a minimum off the path, the lowest that was found with the gas whole, which may lie at another site", "energy_eV": -0.41, "lengths_Å": {"H82–F81": 0.94, "H82–F80": 1.65, "F81–F80": 2.57}, "stiff_vibrations_per_cm": [2175, 3633], "bonded_neighbours_Å": {"F80": "C49 1.47", "F81": "H82 0.94", "H82": "F81 0.94"}, "hirshfeld_charges_e": {"F80": -0.09, "F81": -0.19, "H82": 0.14}, "gap_eV": {"r²SCAN+rVV10": 1.6, "HSE06-D3(BJ)": 2.04}, "dipole_e_Å": -0.08}, {"state": "the path's start", "is": "a minimum", "energy_eV": -0.32, "lengths_Å": {"C49–H82": 2.69, "Si52–F81": 3.47, "H82–F81": 0.94, "C49–Si52": 2.03}}, {"state": "the saddle", "is": "a saddle", "energy_eV": 1.32, "lengths_Å": {"C49–H82": 1.7, "Si52–F81": 2.34, "H82–F81": 1.0, "C49–Si52": 3.11}, "angles_deg": {"F81–H82–C49": 175, "Si52–C49–H82": 45, "H82–F81–Si52": 73, "C49–Si52–F81": 57}, "imaginary_wavenumber_per_cm": 263, "stiff_vibrations_per_cm": [2186, 2420], "bonded_neighbours_Å": {"C49": "F80 1.43, Si41 1.92, Si48 1.93", "Si52": "H75 1.49, Si43 2.33, Si44 2.33", "F81": "H82 1.00", "H82": "F81 1.00"}, "hirshfeld_charges_e": {"C49": -0.13, "Si52": 0.2, "F81": -0.16, "H82": 0.08}, "gap_eV": {"r²SCAN+rVV10": 1.39, "HSE06-D3(BJ)": 1.84}, "dipole_e_Å": -0.17}, {"state": "the path's end", "is": "a minimum", "energy_eV": -2.22, "lengths_Å": {"C49–H82": 1.1, "Si52–F81": 1.62, "H82–F81": 2.2, "C49–Si52": 3.98}, "stiff_vibrations_per_cm": [2163, 3033], "bonded_neighbours_Å": {"C49": "H82 1.10, F80 1.43, Si48 1.97, Si41 1.97", "Si52": "H75 1.49, F81 1.62, Si43 2.34, Si44 2.34", "F81": "Si52 1.62", "H82": "C49 1.10"}, "hirshfeld_charges_e": {"C49": -0.09, "Si52": 0.24, "F81": -0.18, "H82": 0.03}, "gap_eV": {"r²SCAN+rVV10": 1.7, "HSE06-D3(BJ)": 2.15}, "dipole_e_Å": -0.08}]}, "structures": {"about": "Positions in Å of the reacting groups and the atoms that hold them, with the vacuum along +z. The minima and saddles are r²SCAN+rVV10's. The slab is periodic in its plane, so two bonded atoms may be printed a cell apart.", "the path's start": "Si41 4.06 6.51 13.69; Si43 3.98 1.48 13.72; Si44 6.68 4.17 13.69; Si48 1.64 4.09 13.70; C49 3.25 4.91 14.55; Si52 4.68 3.49 14.76; H75 4.85 3.40 16.24; F80 2.88 5.32 15.91; F81 2.51 3.21 17.45; H82 2.64 4.04 17.02", "the saddle": "Si41 4.03 6.52 13.71; Si43 4.00 1.40 13.70; Si44 6.73 4.18 13.67; Si48 1.60 4.14 13.71; C49 2.96 5.20 14.60; Si52 5.14 3.01 14.92; H75 5.73 2.57 16.22; F80 2.38 5.84 15.74; F81 3.39 3.28 16.45; H82 3.29 3.99 15.75", "the path's end": "Si41 3.98 6.61 13.69; Si43 4.03 1.39 13.70; Si44 6.76 4.12 13.70; Si48 1.55 4.17 13.69; C49 2.71 5.44 14.64; Si52 5.52 2.64 15.02; H75 6.45 1.71 15.73; F80 1.83 6.32 15.35; F81 4.72 3.43 16.19; H82 3.27 4.89 15.41"}, "run_times": ["search for the step's paths with the learned potential PET-MAD and D3(BJ) (82 atoms): 1,936 s on 16 vCPUs (AMD EPYC).", "starts for a second search with the learned potential PET-MAD and D3(BJ) (82 atoms): 153 s on 8 vCPUs (AMD EPYC).", "searches for saddles and their ends with a learned potential, and not DFT (82 atoms): 55 s on one shared H100.", "search for the lowest product with the learned potential PET-MAD and D3(BJ) (82 atoms): 232 s on 16 vCPUs (AMD EPYC).", "first guesses at the step's saddles with the learned potential PET-MAD and D3(BJ) (82 atoms): 187 s on 16 vCPUs (AMD EPYC).", "relaxations with a learned potential, and not DFT (82 atoms): 43 s on one shared H100.", "checks of the proposed structures with the learned potential PET-MAD and D3(BJ) (82 atoms): 25 s on 8 vCPUs (AMD EPYC).", "single points of a molecule or a capped cluster in HSE06-D3(BJ), ωB97M-V, r²SCAN+rVV10, in a triple-zeta basis, in PySCF, 4 runs (23 to 25 atoms): 181 to 559 s each on 16 vCPUs (AMD EPYC).", "single points of a molecule or a capped cluster in HSE06-D3(BJ), ωB97M-V, r²SCAN+rVV10, in a triple-zeta basis, in PySCF (2 atoms): 10 s on 8 vCPUs (AMD EPYC)."]}